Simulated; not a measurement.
{"formula": "TlCl2", "space_group": "I4_1/a", "property": "electronic permittivity and Born charges", "method": {"name": "HSE06 perturbation theory, with the ions held, on the structure from r²SCAN+rVV10", "program": "dft", "known_error": "In our tests of HSE06 on 19 crystals without moments, the electronic permittivity was typically 2% from the measured one, and at worst 35% too low."}, "notes": ["The indices and the reflectance, at normal incidence, hold well below the gap and above the vibrations, and the polarisability is by Clausius and Mossotti's relation. A single permittivity is a mean over directions, and the single index and the reflectance follow from the mean electronic permittivity. The principal indices are listed lowest first, and the birefringence is their spread.", "Tensors have x along a and y in the plane of a and b, and a Born tensor is that of the atom at its site's listed position, with a row for each direction of the field. An element's sites are numbered in the structure's order.", "The structure's stability wasn't tested in HSE06.", "The values leave out spin–orbit coupling.", "The remaining notes are on the crystal's structure and ground state.", "The gap of a halide in r²SCAN+rVV10 is typically 25 to 35% too narrow, by our tests."], "values": {"electronic_permittivity": 3.57, "refractive_index": 1.89, "principal_refractive_indices": [1.88, 1.894, 1.894], "birefringence": 0.014, "reflectance_below_the_gap": 0.095, "electronic_polarisability_Å3_per_formula_unit": 10.1, "electronic_permittivity_tensor": [[3.59, 0, 0], [0, 3.59, 0], [0, 0, 3.53]], "born_charges_e": [{"site": "Tl1", "mean": 3.15, "tensor": [[3.18, 0.18, 0], [-0.18, 3.18, 0], [0, 0, 3.1]]}, {"site": "Tl2", "mean": 1.92, "tensor": [[1.94, -0.09, 0], [0.09, 1.94, 0], [0, 0, 1.87]]}, {"site": "Cl", "mean": -1.27, "tensor": [[-1.15, 0.49, -0.17], [0.54, -1.41, 0.47], [-0.21, 0.53, -1.24]]}]}, "structure": {"origin_choice": 2, "cell": {"a": 6.975, "c": 15.058}, "sites": [["Tl", "4a", 0, 0.25, 0.125], ["Tl", "4b", 0, 0.25, 0.625], ["Cl", "16f", 0.1708, 0.0082, 0.2141]], "relaxed_in": "r²SCAN+rVV10", "starting_structure": "a calculated one from the Materials Project"}, "ground_state": {"method": "r²SCAN+rVV10", "program": "dft", "energy_above_hull_meV_per_atom": 12, "magnetic_order": "none"}, "run_times": {"this_property": ["HSE06 single point (12 atoms, 16 k-points): 10 s on 16 vCPUs (AMD EPYC).", "HSE06 DFPT permittivity and Born charges with their ground state (12 atoms, 16 k-points, further k-points of its own for the field's response): 32 s on 32 vCPUs (AMD EPYC).", "Together these used 20 vCPU-minutes."]}}